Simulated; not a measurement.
{"formula": "Zr3Rh4Cu", "space_group": "Pmmm", "property": "optical response and colour of a metal", "method": {"name": "r²SCAN", "program": "dft", "known_error": "In our tests on 21 metals, its reflectance near 633 nm missed the measured one by 4 percentage points in the median, but by 19 to 28 in copper, TiN and AuAl₂, and in an earlier test by 38 in VN."}, "notes": ["The spectrum is that of independent particles, without local fields or spin–orbit coupling. The free electrons' damping isn't calculated, but taken as 0.1 eV. The transitions between bands are smeared by 0.1 eV, and their lifetimes, which would smooth peaks and dips, are left out.", "A reflectance is a flat surface's at normal incidence, and the colour is that of its mirror reflection in daylight. They and ε are means over polarisations. The film is free-standing and has that mean ε, and the sunlight is AM1.5G. The sphere is far smaller than the wavelength, and a value for a range is a mean over photon energy.", "The lowest plasmon is taken as the first energy at which ε₁ rises through zero with an ε₂ under 2, or under 5 if that zero is sharp. The strongest peak of energy loss can lie far higher. Over 8 eV ε₁ often grazes zero, so the plasmon can be many eV wide, and another zero could have counted. Its energy hasn't been tested against measurement."], "structure": {"cell": {"a": 3.553, "b": 4.226, "c": 8.683}, "sites": [["Zr", "1a", 0, 0, 0], ["Zr", "2r", 0, 0.5, 0.2773], ["Rh", "1f", 0.5, 0.5, 0], ["Rh", "1h", 0.5, 0.5, 0.5], ["Rh", "2s", 0.5, 0, 0.2558], ["Cu", "1c", 0, 0, 0.5]], "relaxed_in": "r²SCAN", "starting_structure": "a guess, made by putting other elements into another crystal's structure, and relaxing or resizing it with learned potentials"}, "values": {"unscreened_plasma_energy_of_free_electrons_eV": 4.19, "least_unscreened_plasma_energy_over_polarisations_eV": 3.51, "polarisation_of_plasmon_and_onset": "along a", "lowest_plasmon_eV": 12.25, "interband_onset_eV": null, "reflectance_percent": {"450 nm": 51, "550 nm": 53, "633 nm": 51, "650 nm": 52}, "permittivity_at_633_nm": {"ε1": 9.3, "ε2": 23}, "interband_ε2": {"0.5 eV": 27, "0.75 eV": 28, "1 eV": 28, "1.25 eV": 22, "1.5 eV": 22, "2 eV": 22, "3 eV": 22, "5 eV": 13}, "colour_CIELAB": {"L*": 77, "a*": -1, "b*": 1, "C*": 1}, "sunlight_absorbed_by_an_opaque_piece_percent": 46, "daylight_through_a_10_nm_film_percent": 19, "width_of_hyperbolic_range_eV": 0.0, "absorption_of_a_small_sphere_in_water_um2_per_um3": {"400 to 700 nm": 9.6, "700 to 1350 nm": 4.7}, "mean_interband_ε2_from_800_to_2500_nm": 26}, "ground_state": {"method": "r²SCAN", "program": "dft", "energy_above_hull_meV_per_atom": 18, "magnetic_order": "none"}, "notes_on_the_results": {"notes": ["The free electrons' plasma energy is 4.19 eV (5.1 along a, 3.8 along b and 3.5 along c). The plasmon is given for light polarised along a, where the crystal conducts best. That polarisation's ε₁ first rises through zero at 1.10 eV, but with an ε₂ of 17 that is too damped to count as a plasmon. The lowest zero that is sharp, or has little loss, is the plasmon at 12.25 eV.", "For light polarised along a, the ε₂ of the transitions between bands is already over 1 at 0.3 eV, the lowest energy that is looked at, so no onset is given. A clear window, in which it stays under 1 just above the plasmon, is looked for only where the plasmon lies under 5 eV.", "The absorption of a small sphere of it in water has no strong, clear peak between 0.5 and 5 eV, but rises to 42 μm² per μm³ by 5 eV. The sphere's plasmon needs ε₁ near −3.5 and a small ε₂.", "From 3.27 eV to 4.16 eV, ε₁ is negative for one polarisation and positive for another, and that is the widest of several such stretches. But to count as hyperbolic it has to be larger in size than ε₂ in both, and no such range is 0.05 eV wide. Within that stretch it comes nearest at 3.44 eV, where ε is 5.6 + 22i along a, −2.9 + 20i along b and −0.10 + 17i along c."]}, "run_times": {"this_property": ["r²SCAN single point with independent-particle optics (8 atoms, 432 k-points, 139 bands, k·p interpolation between the k-points): 2.4 min on 4 vCPUs (AMD EPYC)."]}}